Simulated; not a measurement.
{"series": "CHCCHCHC* → CHCHC* + CHC*, on the clean faces of conductors", "what_changes": "the face", "about": "These values are gathered from the members' own records, and the series may have further members that aren't given here. A pair of members is compared in the methods that have both. The methods disagree on it if two put it in opposite orders, each by more than any stated margin, and it's otherwise too close to tell if one is within that margin. Signs are counted likewise. A percentage is null where the mean size is within the margin. Agreement between methods doesn't show that they're right.", "quantities": [{"quantity": "the reaction's energy, in eV", "methods_and_checks": ["Plane-wave PAW DFT. rev-vdW-DF2 made the structures and vibrations, from starts that learned potentials proposed, and r²SCAN+rVV10, optB88-vdW and RPBE are single points on those structures. optB88-vdW is close kin to rev-vdW-DF2, so their agreement shows little, and RPBE has no dispersion, so it binds large fragments too weakly. A star marks what is adsorbed. Each fragment is alone in its cell on a clean face, where a film that grows is crowded and rough. Energies are electronic, with no zero-point energy unless they say so. Against 9 binding energies of H, O and small molecules on Ru, Rh and Ir, derived from measurements, the mean absolute error was 0.33 eV (29% of the mean size) in rev-vdW-DF2, 0.49 (43%) in r²SCAN+rVV10, 0.33 (29%) in optB88-vdW and 0.29 (25%) in RPBE. In rev-vdW-DF2, all of them were too strong. RPBE's error is mostly that of NH₃ and two alkanes, which it binds too weakly or not at all. In rev-vdW-DF2, 7 differences between them of over 0.2 eV (0.61 on average) were 25% off, and 100% had the right sign. So rev-vdW-DF2 missed our pass mark (0.2 eV and 25%, with differences under 50% off and 85% right in sign). Trends between faces are barely tested. No measured case had a halogen, a precursor or a large ligand, or was on Mo or a compound."], "members": [{"member": "Ir(100)", "rev-vdW-DF2": 0.35, "r²SCAN+rVV10": 0.28, "optB88-vdW": 0.35, "RPBE": 0.32}, {"member": "ε-TaN(10-11)", "rev-vdW-DF2": -0.2, "r²SCAN+rVV10": -0.31, "optB88-vdW": -0.1, "RPBE": -0.01}], "agreement": {"margin": 0.05, "all methods but RPBE": {"on_each_member's_sign": {"agree": 2, "disagree": 0}, "on_each_pair's_order": {"agree": 1, "disagree": 0}}, "all methods": {"on_each_member's_sign": {"agree": 1, "disagree": 0, "too_close_to_tell": 1}, "on_each_pair's_order": {"agree": 1, "disagree": 0}}, "r²SCAN+rVV10 against rev-vdW-DF2": {"on_each_member's_sign": {"agree": 2, "disagree": 0}, "on_each_pair's_order": {"agree": 1, "disagree": 0}, "mean_difference": -0.09, "mean_absolute_difference_as_percent_of_the_mean_size": 32.7, "mean_absolute_difference_in_changes_between_members_as_percent_of_their_mean_size": 7.3}, "optB88-vdW against rev-vdW-DF2": {"on_each_member's_sign": {"agree": 2, "disagree": 0}, "on_each_pair's_order": {"agree": 1, "disagree": 0}, "mean_difference": 0.05, "mean_absolute_difference_as_percent_of_the_mean_size": 18.2, "mean_absolute_difference_in_changes_between_members_as_percent_of_their_mean_size": 18.2}, "RPBE against rev-vdW-DF2": {"on_each_member's_sign": {"agree": 1, "disagree": 0, "too_close_to_tell": 1}, "on_each_pair's_order": {"agree": 1, "disagree": 0}, "mean_difference": 0.08, "mean_absolute_difference_as_percent_of_the_mean_size": 40.0, "mean_absolute_difference_in_changes_between_members_as_percent_of_their_mean_size": 40.0}}}, {"quantity": "the barrier, as the rise from the reactants to the highest of them, the top and the products, in eV", "methods_and_checks": ["Plane-wave PAW DFT. rev-vdW-DF2 made the structures and vibrations, from starts that learned potentials proposed, and r²SCAN+rVV10, optB88-vdW and RPBE are single points on those structures. optB88-vdW is close kin to rev-vdW-DF2, so their agreement shows little, and RPBE has no dispersion, so it binds large fragments too weakly. A star marks what is adsorbed. Each fragment is alone in its cell on a clean face, where a film that grows is crowded and rough. Energies are electronic, with no zero-point energy unless they say so. Against 15 barriers of small molecules on Ru, Rh, Ir and NiAl, derived from measurements (three are those of functionals that match molecular beams, one of them RPBE), the mean absolute error was 0.41 eV (46% of the mean size) in rev-vdW-DF2, 0.50 (55%) in r²SCAN+rVV10, 0.35 (39%) in optB88-vdW and 0.16 (18%) in RPBE. On average rev-vdW-DF2 put the 7 from the gas 0.56 eV (77%) too low, the 5 splittings on the surface 0.29 eV (31%) too low and the 3 recombinations 0.28 eV (22%) too high. In rev-vdW-DF2, 29 differences between them of over 0.2 eV (0.87 on average) were 58% off, and 86% had the right sign. So rev-vdW-DF2 missed our pass mark (0.2 eV and 25%, with differences under 50% off and 85% right in sign). RPBE met it. Trends between faces are barely tested. No measured case had a halogen, a precursor or a large ligand, or was on Mo or a silicide."], "members": [{"member": "Ir(100)", "rev-vdW-DF2": 1.71, "r²SCAN+rVV10": 1.8, "optB88-vdW": 1.64, "RPBE": 1.62}, {"member": "ε-TaN(10-11)", "rev-vdW-DF2": 1.23, "r²SCAN+rVV10": 1.29, "optB88-vdW": 1.34, "RPBE": 1.4}], "agreement": {"margin": 0.05, "all methods but RPBE": {"on_each_member's_sign": {"agree": 2, "disagree": 0}, "on_each_pair's_order": {"agree": 1, "disagree": 0}}, "all methods": {"on_each_member's_sign": {"agree": 2, "disagree": 0}, "on_each_pair's_order": {"agree": 1, "disagree": 0}}, "r²SCAN+rVV10 against rev-vdW-DF2": {"on_each_member's_sign": {"agree": 2, "disagree": 0}, "on_each_pair's_order": {"agree": 1, "disagree": 0}, "mean_difference": 0.075, "mean_absolute_difference_as_percent_of_the_mean_size": 5.1, "mean_absolute_difference_in_changes_between_members_as_percent_of_their_mean_size": 6.3}, "optB88-vdW against rev-vdW-DF2": {"on_each_member's_sign": {"agree": 2, "disagree": 0}, "on_each_pair's_order": {"agree": 1, "disagree": 0}, "mean_difference": 0.02, "mean_absolute_difference_as_percent_of_the_mean_size": 6.1, "mean_absolute_difference_in_changes_between_members_as_percent_of_their_mean_size": 37.5}, "RPBE against rev-vdW-DF2": {"on_each_member's_sign": {"agree": 2, "disagree": 0}, "on_each_pair's_order": {"agree": 1, "disagree": 0}, "mean_difference": 0.04, "mean_absolute_difference_as_percent_of_the_mean_size": 8.8, "mean_absolute_difference_in_changes_between_members_as_percent_of_their_mean_size": 54.2}}}]}